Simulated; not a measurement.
{"film": "amorphous HfAl₂O₅", "guest": "Ba", "charge": "+2", "method": "Plane-wave PAW DFT in our DFT code, at Γ, in fixed periodic cells with one added atom of the guest. Many starts were proposed by a learned potential, and r²SCAN found every structure here, with a cutoff of 330 eV, coarse grids and a held total spin. Energies are single points at those structures, with a free spin and the program's search for lower electronic states, in r²SCAN, r²SCAN+rVV10 and PBEsol at 570 eV, and in HSE06 and DD-PBE0 at 510 eV. (The cutoffs are smooth, and the program's warnings quote their upper ends, 10% higher.) Another method may prefer another site, spin or path than r²SCAN's. DD-PBE0 is PBE0 with 1/ε∞ of exact exchange, here 0.3. A full shell with a wide gap was tested for a magnetic state only in r²SCAN. There is no spin–orbit coupling, and no thermal or zero-point term. A cell's highest filled and lowest empty Kohn–Sham levels are given where they lie at the guest, shifted for its images, which can put them outside the gap.", "cells": "The film is modelled by 6 periodic cells, with no surface, which were chosen from 8 for a low energy and a wide gap. First the learned potential PET-MAD-S 1.6 quenched them from the melt at a median rate of about 70 K/ps, with springs to keep hot anions from pairing. r²SCAN, in an earlier build of our DFT code, then aged each by keeping whichever of over 100 local disturbances lowered it, and r²SCAN+rVV10 relaxed it to zero stress. This record uses 2 of them.", "check_against_measurements": "This film and charge haven't been checked. In the method's main check, which it missed, singly charged ions' barriers in SiO₂ and As₂Se₃ were about a quarter too low. Six looser comparisons were from 56% too low to 31% too high, and four disputed or doubtful measurements were missed by factors of 2 to 9.", "known_errors": "Cells' barriers scatter by a median 21% of their mean. A missed chain leaves a barrier too high, and a missed site too low. Searched twice as hard from another seed, 11 barriers under 2.8 eV moved by a mean of 7% (37% at worst). Higher ones are usually too high: 11 moved by a mean of 12% (39% at worst), mostly downwards. The RPA, at r²SCAN's structures, differed from 113 full shells' barriers by a mean of 4%, and VASP's r²SCAN from 14 barriers by 1%. In cells four times as large, 9 barriers at charge +1 moved by a mean of 1.4%, and 3 other saddles weren't found again. Real films have rarer and deeper traps, and other defects, than a few small cells do.", "film_alone": {"atoms_in_a_cell": {"Al": 28, "Hf": 14, "O": 70}, "density_g_per_cm3": 5.83, "r²SCAN_permittivity_at_Γ_as_a_median_of_three_cells": {"static": 13.56, "optical": 3.38}, "gap_at_Γ_eV": {"r²SCAN": 4.77, "r²SCAN+rVV10": 4.72, "PBEsol": 4.12, "HSE06": 5.89, "DD-PBE0": 7.15}}, "definitions": "A cell's barrier is the highest top on the lowest chain of hops found that takes the guest from its lowest site to a site at least 10 Å away, and counts from the lowest site. The search, in r²SCAN, pulled the guest from the low sites in many directions, ran elastic bands between some of them, converged the saddles that mattered, and relaxed to both sides of each. The other methods were run only at the first site and r²SCAN's one or two highest tops, so they can miss their own highest. It's that atom's own barrier, with no field and no other defect. The charge is the whole cell's, and the barrier has no correction for its images. The film's strain energy is that of its atoms as they stand, with the guest taken away, over the untouched film. Its lasting change compares the last site with the first, each emptied and relaxed. Two of the film's atoms count as bonded up to 0.33 Å over their covalent radii's sum, unless both are Si, Ge, B or P and they share two or more N, O or C neighbours. A bond is listed as broken or made only if their distance also changes by over 0.5 Å, and a metal's contacts with metals, Si or Ge aren't listed.", "this_charge's_mean_energy_over_the_stablest_at_mid-gap_eV": {"r²SCAN": 0.0, "HSE06": 0.0}, "mean_barrier_eV": {"r²SCAN": 5.73, "r²SCAN+rVV10": 5.74, "PBEsol": 5.3, "HSE06": 5.69, "DD-PBE0": 5.74}, "methods_spread_percent_of_r²SCAN's": 8, "methods_agree_on_the_cells'_order": true, "rates": {"about": "log₁₀ of the rate a second of such a move, from each method's mean barrier, with an assumed prefactor of 10¹³ a second, no field, and the film and the charge unchanged. An error of 0.2 eV is 1.5 powers of ten at 400 °C.", "100 °C": {"r²SCAN": -64.4, "r²SCAN+rVV10": -64.5, "PBEsol": -58.6, "HSE06": -63.8, "DD-PBE0": -64.5, "r²SCAN's_slowest_and_fastest_cells": [-66.2, -62.7]}, "400 °C": {"r²SCAN": -29.9, "r²SCAN+rVV10": -30.0, "PBEsol": -26.7, "HSE06": -29.6, "DD-PBE0": -30.0, "r²SCAN's_slowest_and_fastest_cells": [-30.9, -29.0]}}, "by_cell": {"cell 1": {"search": "11 paths that a learned potential proposed, 212 pulls and 8 bands met 106 sites and 38 converged saddles, in 10,173 force calls, of which the last 4,644 gained little or nothing.", "barrier_eV": {"r²SCAN+rVV10": 5.62, "PBEsol": 5.28, "HSE06": 5.51, "DD-PBE0": 5.52}, "r²SCAN": {"lowest_site": {"film's_bonds_changed": {"broken": {"Al–O": 8, "Hf–O": 4}, "made": {"Al–O": 6, "Hf–O": 3}}, "neighbours_Å": "O 2.50, O 2.56, O 2.57, O 2.62, O 2.62, O 2.73, O 2.86, O 2.94, O 3.17", "guest's_Bader_charge_e": 1.56, "cell's_moment_μB": 0, "film's_strain_energy_eV": 1.72, "atoms_within_3.6_Å_of_the_guest_xyz": "O 2.33 -0.80 0.43; O 1.37 0.82 -2.00; O -1.84 0.44 1.74; O -2.42 -0.63 -0.77; O 0.31 -1.34 2.23; O -1.82 2.04 -0.04; O 2.15 1.88 -0.04; O -0.07 -2.90 -0.44; Al 2.82 0.37 -0.87; Al -1.86 -2.32 -0.64; O 0.29 2.54 1.87; Al -3.10 0.62 0.46; Al -1.48 2.27 1.74; Al 1.31 2.65 -1.49; Al -1.68 -1.01 2.68; O -1.86 -2.40 1.38; Al -0.17 -3.07 1.82; O 1.21 -1.84 -2.84"}, "highest_top": {"distance_from_the_lowest_site_Å": 3.0, "film's_bonds_changed_since_then": {"broken": {"Al–O": 4, "Hf–O": 5}, "made": {"Al–O": 2, "Hf–O": 5}}, "neighbours_Å": "O 2.40, O 2.40, O 2.47, O 2.50, O 2.60, O 2.84, O 3.13", "guest's_Bader_charge_e": 1.5, "cell's_moment_μB": 0, "film's_strain_energy_eV": 4.87, "atoms_within_3.6_Å_of_the_guest_xyz": "O 2.28 0.03 0.74; O -1.89 1.48 0.05; O 1.07 -1.26 -1.83; O -1.49 -0.96 1.77; O 0.59 2.50 0.40; Al 2.50 -1.08 -0.68; O -0.30 -2.82 0.13; Al -2.85 -0.18 0.73; Al -1.00 2.53 1.23; Al -0.23 -2.59 -1.63; O -0.86 1.51 2.60; Al -2.00 1.89 -1.71; Al 2.16 2.16 1.38; Al -0.80 -2.56 2.14; O -3.29 -0.40 -0.99; O -0.43 2.57 -2.35; O -1.93 0.61 -2.95"}, "hops": [{"neighbours_at_the_top_Å": "O 2.40, O 2.40, O 2.47, O 2.50, O 2.60, O 2.84, O 3.13", "next_site_eV": 2.71, "neighbours_there_Å": "O 2.48, O 2.49, O 2.50, O 2.52, O 2.61, O 2.92, O 2.96, O 3.01, O 3.18, O 3.35", "guest_moves_Å": 5.5, "film's_largest_move_Å": 1.2}, {"top_eV": 3.66, "neighbours_at_the_top_Å": "O 2.37, O 2.46, O 2.57, O 2.61, O 2.63, O 2.71, O 2.84", "next_site_eV": 2.53, "neighbours_there_Å": "O 2.34, O 2.51, O 2.59, O 2.61, O 2.67, O 2.75, O 2.94, O 3.03, O 3.18, O 3.27, O 3.31", "guest_moves_Å": 2.1, "film's_largest_move_Å": 1.9, "lesser_sites_passed": 6}, {"top_eV": 4.18, "neighbours_at_the_top_Å": "O 2.49, O 2.58, O 2.59, O 2.60, O 2.60, O 2.75, O 2.82, O 2.85, O 3.13", "next_site_eV": 1.23, "neighbours_there_Å": "O 2.31, O 2.58, O 2.72, O 2.77, O 2.86, O 2.89, O 3.03, O 3.26, O 3.36", "guest_moves_Å": 2.5, "film's_largest_move_Å": 2.6, "lesser_sites_passed": 1}, {"top_eV": 3.8, "neighbours_at_the_top_Å": "O 2.35, O 2.46, O 2.58, O 2.61, O 2.68, O 3.22, O 3.26", "next_site_eV": 1.4, "neighbours_there_Å": "O 2.42, O 2.62, O 2.62, O 2.64, O 2.65, O 2.69, O 2.86, O 3.04, O 3.13, O 3.27", "guest_moves_Å": 1.9, "film's_largest_move_Å": 2.0, "lesser_sites_passed": 1}, {"top_eV": 2.19, "top_is": "the highest point of a pull or a band, as no saddle converged", "neighbours_at_the_top_Å": "O 2.46, O 2.54, O 2.58, O 2.59, O 2.70, O 2.79, O 2.84, O 2.85, O 2.94, O 3.25", "next_site_eV": 1.59, "neighbours_there_Å": "O 2.52, O 2.55, O 2.60, O 2.68, O 2.69, O 2.71, O 2.76, O 2.87, O 3.03", "guest_moves_Å": 0.6, "film's_largest_move_Å": 1.0, "lesser_sites_passed": 1}, {"top_eV": 2.27, "neighbours_at_the_top_Å": "O 2.40, O 2.48, O 2.51, O 2.63, O 2.95, O 3.01, O 3.27, O 3.31, O 3.33", "next_site_eV": 0.0, "neighbours_there_Å": "O 2.50, O 2.56, O 2.57, O 2.62, O 2.62, O 2.73, O 2.86, O 2.94, O 3.17", "guest_moves_Å": 2.5, "film's_largest_move_Å": 1.5}], "film's_bonds_changed_at_the_end": "none", "lasting_change_in_the_film_eV": 0.0}}, "cell 2": {"search": "5 paths that a learned potential proposed, 237 pulls and 11 bands met 150 sites and 32 converged saddles, in 12,487 force calls, of which the last 4,795 gained little or nothing.", "barrier_eV": {"r²SCAN": 5.86, "r²SCAN+rVV10": 5.86, "PBEsol": 5.31, "HSE06": 5.88, "DD-PBE0": 5.95}, "r²SCAN": {"lowest_site": {"film's_bonds_changed": {"broken": {"Al–O": 3, "Hf–O": 6}, "made": {"Al–O": 3, "Hf–O": 6}}, "neighbours_Å": "O 2.51, O 2.65, O 2.65, O 2.72, O 2.74, O 2.74, O 2.89, O 2.93, O 2.94, O 3.02", "guest's_Bader_charge_e": 1.57, "cell's_moment_μB": 0, "film's_strain_energy_eV": 2.17, "atoms_within_3.6_Å_of_the_guest_xyz": "O -1.66 -0.19 1.87; O 0.10 -0.39 -2.62; O -2.22 1.25 -0.74; O -0.70 2.43 1.00; O 1.93 -1.87 -0.50; O 1.93 1.62 1.08; O 0.67 0.05 2.81; O -1.07 -2.42 -1.25; O 0.36 -2.49 1.51; O 2.51 0.69 -1.54; Al -0.50 -1.45 2.81; Hf -1.95 0.46 -2.64; Al 2.33 0.48 2.32; Al 2.63 2.09 -0.48; Hf -0.81 1.50 2.95; Hf 0.72 -2.59 -2.09; Al 3.16 -0.96 -1.38; Al 2.27 -2.52 1.20"}, "highest_top": {"distance_from_the_lowest_site_Å": 9.2, "film's_bonds_changed_since_then": {"broken": {"Al–O": 10, "Hf–O": 7}, "made": {"Al–O": 9, "Hf–O": 9}}, "neighbours_Å": "O 2.38, O 2.62, O 2.70, O 2.75, Hf 2.90, O 2.99, O 3.09, O 3.17, O 3.21, O 3.25, O 3.31", "guest's_Bader_charge_e": 1.54, "cell's_moment_μB": 0, "film's_strain_energy_eV": 6.75, "atoms_within_3.6_Å_of_the_guest_xyz": "O -0.96 -1.28 -1.76; O -1.90 1.67 -0.66; O -0.55 -2.04 1.68; O 2.02 -1.81 0.43; Hf 2.31 1.51 0.89; O -2.80 0.10 1.03; Al -2.96 0.17 -0.86; O 1.98 -0.02 2.37; Al 0.49 -2.11 -2.26; O 1.55 2.71 -0.52; O -1.41 1.32 2.57; O -0.09 1.86 -2.67; Al -2.29 2.10 1.09; O 2.12 -1.24 -2.22; O 3.43 0.66 -0.44; Hf 0.58 -3.40 0.78; Al -2.26 -0.17 2.75; O 1.13 2.29 2.52"}, "hops": [{"top_eV": 5.65, "neighbours_at_the_top_Å": "O 2.19, O 2.55, O 2.55, O 2.65, O 2.73, O 2.73, O 2.73, Al 2.81, O 2.84", "next_site_eV": 4.36, "neighbours_there_Å": "O 2.46, O 2.48, O 2.57, O 2.67, O 2.68, O 2.68, O 2.73, O 3.17, O 3.17", "guest_moves_Å": 7.7, "film's_largest_move_Å": 1.7, "lesser_sites_passed": 3}, {"top_eV": 4.59, "neighbours_at_the_top_Å": "O 2.47, O 2.50, O 2.58, O 2.60, O 2.62, O 2.73, O 2.80, O 3.16, O 3.31", "next_site_eV": 3.84, "neighbours_there_Å": "O 2.47, O 2.49, O 2.53, O 2.56, O 2.61, O 2.91, O 2.97, O 3.08, O 3.32, O 3.35", "guest_moves_Å": 0.5, "film's_largest_move_Å": 1.0}, {"top_eV": 5.86, "neighbours_at_the_top_Å": "O 2.38, O 2.62, O 2.70, O 2.75, Hf 2.90, O 2.99, O 3.09, O 3.17, O 3.21, O 3.25, O 3.31", "next_site_eV": 5.27, "neighbours_there_Å": "O 2.36, O 2.54, O 2.67, O 2.83, O 2.90, O 2.92, O 2.94, O 3.19, Hf 3.21", "guest_moves_Å": 2.8, "film's_largest_move_Å": 2.2, "lesser_sites_passed": 3}], "film's_bonds_changed_at_the_end": {"broken": {"Al–O": 10, "Hf–O": 9}, "made": {"Al–O": 11, "Hf–O": 8}}, "lasting_change_in_the_film_eV": 1.1}}}, "run_times": ["further relaxations at one charge, in r²SCAN at the searches' cutoff, in our DFT code, 2 runs (113 atoms): 57 to 60 s each on one H100.", "a stretch of the search for hops, in r²SCAN at the searches' cutoff, in our DFT code, 4 runs (113 atoms): 348 to 895 s each on one H100.", "searches for saddles and their ends with a learned potential, and not DFT, 4 runs (113 atoms): 347 to 567 s each on one shared H100.", "saddles from proposed paths, in r²SCAN at the searches' cutoff, in our DFT code, 2 runs (113 atoms): 89 to 238 s each on one H100.", "single points in r²SCAN, with the search for lower states, in our DFT code, 7 runs (112 to 113 atoms): 171 to 639 s each on 8 vCPUs (AMD EPYC 9755).", "single points in r²SCAN, then r²SCAN+rVV10, then PBEsol, with the search for lower states, in our DFT code, 4 runs (113 atoms): 134 to 146 s each on 8 vCPUs (AMD EPYC 9755).", "single points in HSE06, then DD-PBE0, with the search for lower states, in our DFT code, 4 runs (113 atoms): 16 to 28 s each on one H100.", "relaxations of the film with the guest taken out, in r²SCAN at the searches' cutoff, in our DFT code, 2 runs (112 atoms): 213 to 677 s each on 4 vCPUs (AMD EPYC 9755)."]}